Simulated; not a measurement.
{"formula": "VRhIrPt", "space_group": "Pmmm", "property": "electric field gradients and quadrupole couplings", "method": {"name": "r²SCAN", "program": "dft", "known_error": "These runs use the DFT code's usual PAW data, as the ground state did."}, "notes": ["The gradients are for atoms at rest. Vzz is the tensor's principal value of largest size. A coupling is the size of eQVzz/h, for the isotope's tabulated quadrupole moment Q (Stone, IAEA, INDC(NDS)-0833, 2021).", "Spin–orbit coupling is left out, which can move the gradients at and beside Ir and Pt. In our tests it moved some heavy elements' by next to nothing, and Bi's in Bi₂Se₃ by over half.", "We haven't compared a gradient at Pt with measurement, so the known error doesn't cover it.", "The gradients are those of the magnetic state, whose order, uneven filling of the orbitals or slight distortion can give a site a gradient or an asymmetry that the structure's symmetry forbids. Where it makes a site's atoms differ, the largest is given. An NQR line leaves out the hyperfine field of that order, which would split it.", "The remaining notes are on the crystal's structure and ground state.", "r²SCAN can give a metal moments that are too large, or that the real one lacks, and can choose the wrong order."], "caution": "Some of these results are doubtful; see the notes after them.", "values": {"sites": {"V": {"Vzz_1e21_V_per_m2": 0.88, "asymmetry": 0.84, "isotope": "51V", "quadrupole_coupling_size_MHz": 1.11, "highest_NQR_line_MHz": 0.22}, "Rh": {"Vzz_1e21_V_per_m2": 1.57, "asymmetry": 0.64}, "Ir": {"Vzz_1e21_V_per_m2": -5.62, "asymmetry": 0.23, "Vzz_axis": "along c", "isotope": "191Ir", "quadrupole_coupling_size_MHz": 111, "highest_NQR_line_MHz": 55.9}, "Pt": {"Vzz_1e21_V_per_m2": 3.95, "asymmetry": 0.71}}}, "structure": {"cell": {"a": 3.77, "b": 3.82, "c": 3.881}, "sites": [["V", "1a", 0, 0, 0], ["Rh", "1d", 0.5, 0, 0.5], ["Ir", "1f", 0.5, 0.5, 0], ["Pt", "1g", 0, 0.5, 0.5]], "relaxed_in": "r²SCAN", "starting_structure": "a calculated one from the Alexandria database"}, "ground_state": {"method": "r²SCAN", "program": "dft", "energy_above_hull_meV_per_atom": 24, "magnetic_order": "ferromagnetic", "kind_of_order_is_decided_in_this_method": false}, "notes_on_the_results": {"notes": ["By Löwdin's projections in the DFT code, Ir's d orbitals hold 7.93 electrons, and dxy + dx²−y² − (dxz + dyz)/2 − dz² is +0.04, with z along the axis of Vzz. These counts move charge from anions to cations, so they compare only between sites with like neighbours, and to about 0.03 electron. A positive imbalance makes Vzz more positive, but uneven p orbitals, which aren't counted, often outweigh it.", "The gradient at Pt is what is left of large parts that cancel.", "The gradient at Ir is less sure than the known error says.", "At V, Rh and Pt, a coarser mesh of k-points may change the gradient by up to a quarter, or by 0.04 × 10²¹ V/m² where it is small.", "Where the asymmetry is near 1, Vzz's sign and axis say little.", "The remaining notes are on the crystal's structure and ground state.", "The magnetic order is undecided, since the lowest states are too close to rank with confidence."]}, "run_times": {"this_property": ["r²SCAN single point with electric field gradients (4 atoms, 17,640 k-points, spin-polarised): 80 s on 16 vCPUs (Intel Xeon).", "r²SCAN single point with electric field gradients on a coarser k-mesh as a check (4 atoms, 6,750 k-points, spin-polarised): 69 s on 16 vCPUs (Intel Xeon).", "r²SCAN single point (4 atoms, 4,050 k-points, spin-polarised): 49 s on 16 vCPUs (AMD EPYC).", "Together these used 53 vCPU-minutes."]}}